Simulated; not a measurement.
{"formula": "ScCoNiAl", "space_group": "F-43m", "property": "magnetic moments under pressure", "method": {"name": "r²SCAN, from cells of slightly less and more volume with the shape and atoms relaxed, at 0 K", "program": "dft", "known_error": "In our tests of r²SCAN on three strongly magnetic metals, the net moment's fall with pressure was within 12% of the measured one in two of them, but three times too small in YFe₂, and in 29 crystals whose d ln m/d ln V was 1 or more, another meta-GGA found no magnetic order in half, and typically differed by a factor of two in the rest."}, "notes": ["The remaining notes are on the crystal's structure and ground state.", "r²SCAN can give a metal moments that are too large, or that the real one lacks, and can choose the wrong order."], "caution": "The crystal's structure or ground state is in some doubt; see the notes after the results.", "values": {"log_moment_slope_with_log_volume": 1.48, "hydrostatic_bulk_modulus_GPa": 132}, "structure": {"cell": {"a": 6.014}, "sites": [["Sc", "4a", 0, 0, 0], ["Co", "4c", 0.25, 0.25, 0.25], ["Ni", "4d", 0.75, 0.75, 0.75], ["Al", "4b", 0.5, 0.5, 0.5]], "relaxed_in": "r²SCAN", "starting_structure": "a calculated one from the Open Quantum Materials Database"}, "ground_state": {"method": "r²SCAN", "program": "dft", "energy_above_hull_meV_per_atom": 0, "magnetic_order": "antiferromagnetic", "kind_of_order_is_decided_in_this_method": false}, "notes_on_the_results": {"notes": ["With 2% less and more volume (steps of 0.02 in ln V), and the shape and atoms relaxed, in the same magnetic order, the pressure changes by +2.76 and −2.53 GPa, which is a bulk modulus of 132 GPa.", "The integral of the spin density's size, which is 0.47 μB per atom, changes by −2.99% when squeezed and by +2.94% when stretched, so d ln m/d ln V is 1.48.", "The remaining notes are on the crystal's structure and ground state.", "The magnetic order is undecided, since the lowest states are too close to rank with confidence."]}, "run_times": {"this_property": ["r²SCAN relaxation in a fixed cell, 5 runs (8 atoms, 768 k-points, spin-polarised, 1 step): 16 to 17 s each on 16 vCPUs (AMD EPYC), summing to 84 s."]}}